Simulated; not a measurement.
{"formula": "BaF2", "space_group": "Fm-3m", "property": "the electronic and static permittivities, Born charges and optical vibrations at Γ", "method": {"name": "the dielectric response, starting from the crystal as relaxed in PBE0", "program": "our DFT code", "run_in": "PBE0", "as_run": ["Our DFT code calculated the response to a field and the vibrations at Γ by perturbation theory in PBE0, for the relaxed crystal."], "by_quantity": ["birefringence: PBE0, of the electrons alone, at long wavelengths; in size", "refractive index: PBE0, of the electrons alone, at long wavelengths"], "in_general": "Perturbation theory gives the electronic permittivity and, except in most magnets, the Born charges. Where it can't take the ground state's functional, another stands in. Harmonic vibrations give the ions' part. Against measurements, r²SCAN's electronic permittivity was typically 5% off (HSE06's 2%), at worst 31% high or 66% low, and the top frequency 3%. Across 120 crystals, r²SCAN's static permittivity was typically 4% off below 20, and 21% above. Our DFT code gives the electrons' response and force constants. A repeat uses VASP. Our own scripts take slopes where runs give only forces or Berry phases, impose symmetry and sum rules, find the modes, and apply Gonze and Lee's formulas."}, "notes": ["Our DFT code calculated the response to a field and the vibrations at Γ by perturbation theory in PBE0, for the relaxed crystal."], "values": {"electronic_permittivity": 2.19, "static_permittivity": 8.2, "refractive_index": 1.481, "birefringence": 0, "lowest_optical_vibration_at_Γ_in_cm⁻¹": 174, "highest_vibration_at_Γ_without_the_longitudinal_shift_in_cm⁻¹": 237, "highest_vibration_at_Γ_with_the_longitudinal_shift_in_cm⁻¹": 337}, "structure": {"cell": {"a": 6.205}, "sites": [["Ba", "4a", 0, 0, 0], ["F", "8c", 0.25, 0.25, 0.25]], "relaxed_in": "PBE0", "starting_structure": "a measured one from the Crystallography Open Database"}, "notes_on_the_results": {"notes": ["Electronic permittivity ε∞, with the ions held: 2.19. Well below the gap and above the vibrations, the mean gives a refractive index of 1.481.", "Born charges in e, as means over directions: Ba +2.57, F −1.28.", "Static permittivity, with the ions free and the cell held: 8.22. The ions' part comes from the vibration at 174 cm⁻¹, whose kinetic energy is 78% F and 22% Ba.", "Optical vibrations at Γ, without the longitudinal shift, in cm⁻¹: 174* (×3), 237 (×3). Those marked * are infrared-active. The lowest one's kinetic energy is 78% F and 22% Ba, and the highest one's 100% F. With the field that a long polar wave brings, the highest frequency in any direction is 337 cm⁻¹, and that vibration's kinetic energy is 78% F and 22% Ba."]}, "run_times": {"this_calculation": ["Our DFT code, PBE0 DFPT Γ-point phonons with their ground state (3 atoms, 6×6×6 k-mesh): 24 s on 16 vCPUs (AMD EPYC).", "Our DFT code, PBE0 single point (3 atoms, 4×4×4 k-mesh): 7 s on 16 vCPUs (AMD EPYC).", "Our DFT code, PBE0 DFPT permittivity and Born charges with their ground state (3 atoms, 4×4×4 k-mesh): 6 s on 16 vCPUs (AMD EPYC).", "Together these used 9.9 vCPU-minutes."]}}